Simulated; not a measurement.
{"formula": "ZrGa2", "space_group": "Cmmm", "property": "relaxed structure and formation energy", "method": {"name": "r²SCAN", "program": "dft", "known_error": "On alloys and other crystals with few anions or none in our tests, it missed measured formation enthalpies by 0.05 eV per atom and volumes by 1.5% on average."}, "notes": ["A learned potential took the relaxation's first steps, and DFT finished it. No distortion of lower symmetry was looked for, except any that an order of spins or orbitals brings, so the crystal may be unstable against one.", "The hull is built from a list of measured and predicted phases of these elements, in the same method. Most of those were relaxed by a learned potential and then loosely by DFT, which in a few left the potential's cell as it was.", "In our tests the cohesive energies of 22 transition metals missed by 0.4 eV per atom on average, and a compound carries its elements' errors in proportion.", "The states at the Fermi level are averaged over about 0.1 eV.", "A label such as Ga1 counts that element's sites, in the structure's order.", "The formation energy is relative to ω-Zr (lower in r²SCAN than its usual form) and α-Ga.", "A real form can lie above another if it is made at high pressure or temperature. DFT can also misrank two forms, as r²SCAN puts rutile above anatase, and hcp Co above bcc."], "values": {"formation_energy_eV_per_atom": -0.616, "energy_above_hull_meV_per_atom": 26, "cohesive_energy_eV_per_atom": 4.41, "band_gap_eV": 0.0, "states_at_fermi_level_per_eV_per_atom": 0.31, "unenhanced_sommerfeld_coefficient_mJ_per_K2_per_mol_of_atoms": 0.73, "density_g_per_cm3": 7.21, "volume_Å3_per_atom": 17.71, "magnetic_order": "none", "dimensions_of_bonding": 3, "is_polar": false, "nearest_neighbours_Å": {"Ga–Ga": 2.71, "Zr–Ga": 2.77}, "neighbours": {"Zr": "10 Ga at 2.77 to 3.03 Å and 2 Zr at 3.28 Å [cuboctahedron]", "Ga1": "4 Zr at 2.77 Å and 8 Ga (4 at 2.87 and 4 at 3.10 Å) [cuboctahedron]", "Ga2": "4 Zr at 2.82 Å and 8 Ga (4 at 2.87 and 4 at 3.05 Å) [cuboctahedron]", "Ga3": "6 Ga (2 at 2.71, 2 at 3.05 and 2 at 3.10 Å) and 6 Zr (4 at 2.89 and 2 at 3.03 Å) [cuboctahedron]"}, "lowest_mixture_of_other_formulas": [{"formula": "Zr3Ga5", "space_group": "Cmcm", "share_of_atoms": 0.667, "formation_energy_eV_per_atom": -0.673, "structure_is_from": "the Materials Project"}, {"formula": "ZrGa3", "space_group": "I4/mmm", "share_of_atoms": 0.333, "formation_energy_eV_per_atom": -0.521, "structure_is_from": "the Materials Project"}], "energy_above_that_mixture_meV_per_atom": 6}, "measured": ["Measured at an unlisted temperature: a = 3.994 Å, b = 12.894 Å and c = 4.123 Å (Zeitschrift für Metallkunde 53, 474, 1962; COD 1522709). The relaxed volume is 0.1% larger. In the measured cell, the relaxed fractional coordinates put every atom within 0.04 Å of its measured place.", "Measured: volume 17.69 Å³/atom (diffraction)."], "structure": {"cell": {"a": 3.986, "b": 12.917, "c": 4.127}, "sites": [["Zr", "4i", 0, 0.3508, 0], ["Ga", "2a", 0, 0, 0], ["Ga", "2c", 0.5, 0, 0.5], ["Ga", "4j", 0, 0.1788, 0.5]], "relaxed_in": "r²SCAN", "before_relaxation": {"source": "a measured one from the Crystallography Open Database", "space_group": "Cmmm", "cell": {"a": 3.994, "b": 12.894, "c": 4.123}, "sites": [["Zr", "4i", 0, 0.351, 0], ["Ga", "2a", 0, 0, 0], ["Ga", "2c", 0.5, 0, 0.5], ["Ga", "4j", 0, 0.176, 0.5]]}}, "notes_on_the_results": {"notes": ["The crystal lies 26 meV per atom above another structure of this formula, one from our own calculations in space group Imma. That structure has a formation energy of −0.642 eV per atom and 17.4 Å³ per atom, and is listed with 6 atoms in its primitive cell. On its own mesh of k-points, that structure's gap is zero in r²SCAN.", "The relaxed crystal is itself among the listed phases, one from the Materials Project, and the Materials Project or the COD lists a sample in its space group.", "No lower state came from starting with parallel spins."]}, "run_times": {"relaxation_and_ground_state": ["r²SCAN single point, 5 runs (6 atoms): from 9 s (288 k-points, light settings) to 27 s (288 k-points, spin-polarised, light settings) on 4 vCPUs (AMD EPYC), summing to 72 s.", "r²SCAN relaxation (6 atoms, 400 k-points, 6 steps): 50 s on 4 vCPUs (AMD EPYC).", "r²SCAN single point with band energies (6 atoms, 400 k-points, bands at 351 k-points): 12 s on 16 vCPUs (AMD EPYC).", "Together these used 11 vCPU-minutes."]}}